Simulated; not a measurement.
{"film": "amorphous In–Ga–Zn oxide (In:Ga:Zn = 1:1:4)", "defect": "one added H", "method": "Plane-wave PAW DFT in VASP 6.6.1, with the potentials In_d, Ga_d_GW, Zn, O and H, at 450 eV, in a periodic amorphous cell of about 72 metal atoms, made self-consistent at the one k-point (¼, ¼, ¼). Each run begins with a rough one in PBEsol, which in a charged cell gives a BRMIX warning, as it starts from neutral atoms. Every run is a single point at a structure that r²SCAN relaxed in our DFT code, in a cell that a learned potential had quenched. A defect's structure is a minimum from a search about one site. It needn't be the lowest there, nor its charge the stable one. The cell has one defect for about 100 O, and a uniform background cancels any charge. Its O are matched to the perfect film's by the least movement, which also names any vacant site, and a distance from the defect is from the nearest of that site and its H. r²SCAN and LAK are meta-GGAs, and HSE06 is a screened hybrid. A quadrupole coupling, as NMR sees it, is C_Q = eQV_zz/h, where V_zz is the largest principal value in size of the electric field gradient at the nucleus, with the atoms at rest and no spin. η is that tensor's asymmetry, from 0 to 1, and near 1 the sign of C_Q means little. Q is 2.85783 for ²H, −25.58 for ¹⁷O, 772 for ¹¹⁵In, 107 for ⁷¹Ga and 122 for ⁶⁷Zn, in mb (Pyykkö, Mol. Phys. 116, 1328, 2018), the last good to 8%. The cores are frozen, so their polarisation is left out. The atoms described are any H, any hydroxyl's O, the nearest metal to any H on metal and, where electrons are trapped, the nearby metal or pair of metals whose spheres gain most s electrons in r²SCAN. Beside an H, those must also match the metals that hold the electrons in our DFT code. If that leaves no O or no metal, the most changed one is added, which is that within 4 Å whose 1s level the defect moves most, up or down. In, Ga and Zn count as bonded to O within 2.65, 2.35 and 2.5 Å, and to H within 2.45, 2.2 and 2.25, and H to O within 1.3.", "film's_making": "The film is modelled by 6 cubic, periodic and stoichiometric cells of 156 atoms, with no surface and no hydrogen of their own. A learned potential cooled each from a melt, at 10 K/ps from 1,900 to 700 K, at no pressure. 2 more of this film's cells were dropped for beginning to crystallise. r²SCAN relaxed the cells to zero pressure, though a cube keeps a shear stress of about 1 GPa, and aged them: it put a vacancy (neutral, and +2) or a proton at each O, or a hydride beside each metal atom, relaxed, undid that and relaxed again, and kept any form that was over 0.04 eV lower with no O–O or metal–metal bond. A wider search can still find lower ones. A sputtered or ALD film isn't made so, and its structure may differ.", "known_errors": "Against PySCF's r²SCAN with all electrons in 11 small molecules, the gradients at In, Ga and Zn were on average 10 to 12% too small with the usual potentials, and 2 to 4% with semicore ones, which free the next s and p shells. With either they were about 4% too small at O, and 3% too large at H. In four cells of amorphous InGaZnO₄, semicore potentials raised In's by 10%, Ga's by 9% and Zn's by 4%. No value here is corrected for that. In five defects' cells with the usual potentials, a cutoff of 600 eV or four k-points moved an element's in r²SCAN by under 1% on average. No larger cell was tried, and no second code has repeated a film.", "lab_check": "Against seven measured couplings of Zn, Ga and O in crystalline oxides and hydroxides, r²SCAN's median miss was 20%, which misses our bar of 15%, LAK's 20% and HSE06's 18%. r²SCAN's were 20 to 26% too small at three Ga, 43% at the one Zn, and up to 17% too large at three O. With semicore potentials, which we tried afterwards, its median miss was 18%. We found none at In or H, or in a film.", "series": "Quadrupole couplings: added H atoms in amorphous In–Ga–Zn oxide (In:Ga:Zn = 1:1:4)", "cell": {"name": "cell 3, site 128", "atoms_with_no_defect": "In12 Ga12 Zn48 O84", "side_Å": 12.46, "film's_density_g/cm³": 5.7}, "charge": "−1", "hydrogen_is": "H on metal", "atoms_within_4_Å_of_the_defect_or_described_below,_by_their_numbers_in_this_cell,_xyz_in_Å": "H 156: 0.00 0.00 0.00; Zn 62: 0.38 -1.04 -1.26; In 9: 0.87 1.49 -0.61; O 107: -0.18 -1.85 1.26; O 101: -0.90 2.40 0.09; Zn 34: -0.84 1.54 1.94; O 118: 0.73 0.39 -2.57; O 78: 2.36 0.92 0.94; O 125: 2.13 -1.61 -0.56; O 102: -2.70 0.11 -1.13; O 128: -0.99 -2.21 -1.78; O 99: 0.37 0.45 3.09; Ga 23: -3.11 -0.52 0.54; O 126: -2.36 0.13 2.19; Zn 51: 1.64 -2.49 1.22; Ga 13: 3.31 -0.26 -0.17; Zn 28: -2.45 2.02 -1.14; In 0: -1.06 -3.34 0.11; Ga 22: 2.19 0.13 2.87; In 3: -1.30 -1.66 3.00; Zn 44: -2.33 -1.05 -2.66; O 108: 3.34 0.91 -1.62; O 150: 1.49 3.36 -1.10; O 110: -3.10 -2.41 0.40", "about_this_form": ["This form came from a search for H on metal, which usually isn't the lowest at this charge: in r²SCAN a hydroxyl beside a metal–metal bond is often lower."], "nuclei": [{"nucleus": "²H of atom 156", "is": "an H on metal", "neighbours_(and_how_many_O_each_metal_has)": "Zn at 1.68 Å (3 O), In at 1.83 Å (4 O); nearest O at 2.25 and 2.56 Å", "C_Q_MHz": {"r²SCAN": -0.043, "LAK": -0.044, "HSE06": -0.044}, "η": {"r²SCAN": 0.82, "LAK": 0.82, "HSE06": 0.82}}, {"nucleus": "¹⁷O of atom 101", "is": "the most changed O within 4 Å", "neighbours_(and_how_many_O_each_metal_has)": "Zn at 2.02 Å (5 O), Zn at 2.04 Å (4 O), In at 2.11 Å (4 O), Zn at 2.19 Å (6 O)", "from_the_defect_Å": 2.56, "in_the_perfect_film": "Zn at 1.96 Å (4 O), In at 2.06 Å (5 O), Zn at 2.07 Å (5 O), Zn at 2.24 Å (5 O)", "moved_from_there_Å": 1.38, "in_the_perfect_film_in_r²SCAN": {"C_Q_MHz": -2.16, "η": 0.38}, "C_Q_MHz": {"r²SCAN": 3.44, "LAK": 3.29, "HSE06": 3.54}, "η": {"r²SCAN": 0.86, "LAK": 0.89, "HSE06": 0.83}}, {"nucleus": "⁶⁷Zn of atom 62", "is": "the nearest metal to an H on metal", "neighbours": "O at 1.87, 1.97 and 1.97 Å; H at 1.68 Å; nearest metal In at 2.66 Å", "from_the_defect_Å": 1.68, "in_the_perfect_film": "O at 1.91, 2.07, 2.10, 2.13 and 2.19 Å; nearest metal In at 2.67 Å", "moved_from_there_Å": 0.67, "in_the_perfect_film_in_r²SCAN": {"C_Q_MHz": -15.8, "η": 0.51}, "C_Q_MHz": {"r²SCAN": -19.7, "LAK": -19.9, "HSE06": -20.6}, "η": {"r²SCAN": 0.59, "LAK": 0.56, "HSE06": 0.55}}], "other_atoms_within_4_Å": {"columns": "the atom (and its neighbours), its distance from the defect in Å, C_Q in MHz in the perfect film in r²SCAN, the same here in r²SCAN, LAK and HSE06, and η here in r²SCAN", "rows": ["In 9 (4 O and 1 H, was 5 O) 1.83 -203 -360 -363 -380 0.59", "O 107 (In2Zn, was In2Zn2) 2.25 -2.52 4.22 4.11 4.41 0.92", "Zn 34 (4 O) 2.62 21.5 20.7 21.0 20.9 0.70", "O 118 (In2Zn2) 2.70 -3.50 -2.79 -2.61 -2.97 0.07", "O 78 (InGa2Zn) 2.70 1.26 0.92 0.87 1.03 0.45", "O 125 (GaZn3) 2.73 2.72 -2.77 -2.66 -2.88 0.88", "O 102 (GaZn2) 2.92 4.71 5.20 4.90 5.36 0.65", "O 128 (InZn3) 3.00 2.04 1.13 1.13 1.18 0.62", "O 99 (GaZn2) 3.14 3.52 3.65 3.38 3.86 0.81", "Ga 23 (4 O) 3.20 13.0 -11.7 -11.7 -12.3 0.77", "O 126 (InGaZn2) 3.22 -3.14 -2.96 -2.92 -2.97 0.29", "Zn 51 (4 O) 3.22 19.6 15.8 16.0 16.1 0.36", "Ga 13 (4 O) 3.32 -23.1 -13.7 -13.8 -14.3 0.97", "Zn 28 (5 O) 3.38 -16.6 16.0 16.3 16.5 0.33", "In 0 (6 O) 3.50 -310 -346 -344 -365 0.57", "Ga 22 (5 O) 3.61 25.6 25.0 25.5 25.9 0.49", "In 3 (5 O) 3.67 -196 -273 -273 -290 0.66", "Zn 44 (4 O) 3.68 9.3 12.4 12.6 12.7 0.61", "O 108 (InGaZn, was In2GaZn) 3.82 -2.29 4.36 4.06 4.53 0.68", "O 150 (InZn3) 3.84 1.95 2.33 2.15 2.44 0.61", "O 110 (In2GaZn) 3.95 -2.18 -2.22 -2.13 -2.28 0.89"]}, "run_times": ["r²SCAN ground state, with core levels and field gradients, in VASP, 2 runs (156 to 157 atoms): 456 to 598 s each on 16 vCPUs (AMD EPYC, Intel Xeon).", "LAK ground state, with core levels and field gradients, in VASP (157 atoms): 369 s on 16 vCPUs (AMD EPYC).", "HSE06 ground state, with core levels and field gradients, in VASP (157 atoms): 2,894 s on 16 vCPUs (AMD EPYC)."]}